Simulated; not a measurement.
{"formula": "Zr2Co2Ga", "space_group": "Immm", "property": "magnetic moments under pressure", "method": {"name": "r²SCAN, from cells of slightly less and more volume with the shape and atoms relaxed, at 0 K", "program": "dft", "known_error": "In our tests of r²SCAN on three strongly magnetic metals, the net moment's fall with pressure was within 12% of the measured one in two of them, but three times too small in YFe₂, and in 29 crystals whose d ln m/d ln V was 1 or more, another meta-GGA found no magnetic order in half, and typically differed by a factor of two in the rest."}, "notes": ["The remaining notes are on the crystal's structure and ground state.", "r²SCAN puts the magnetic metals Cr, Fe and Co too low in energy beside many of their compounds, so one that has been made can seem unstable, most of all where that element is among its competing phases.", "r²SCAN can give a metal moments that are too large, or that the real one lacks, and can choose the wrong order."], "caution": "The crystal's structure or ground state is in some doubt; see the notes after the results.", "values": {"log_moment_slope_with_log_volume": 3.64, "hydrostatic_bulk_modulus_GPa": 142}, "structure": {"cell": {"a": 4.052, "b": 5.136, "c": 7.68}, "sites": [["Zr", "4i", 0, 0, 0.2919], ["Co", "4g", 0, 0.2823, 0], ["Ga", "2b", 0, 0.5, 0.5]], "relaxed_in": "r²SCAN", "starting_structure": "a calculated one from the Alexandria database"}, "ground_state": {"method": "r²SCAN", "program": "dft", "energy_above_hull_meV_per_atom": 52, "magnetic_order": "ferromagnetic"}, "notes_on_the_results": {"notes": ["With 2% less and more volume (steps of 0.02 in ln V), and the shape and atoms relaxed, in the same magnetic order, the pressure changes by +2.97 and −2.71 GPa, which is a bulk modulus of 142 GPa. Each 1% of volume changes a by 0.33%, b by 0.31% and c by 0.36%.", "The integral of the spin density's size, which is 0.57 μB per atom, changes by −6.90% when squeezed and by +7.65% when stretched, so d ln m/d ln V is 3.64. The net moment changes by −0.021 and +0.015 μB per formula unit.", "The remaining notes are on the crystal's structure and ground state.", "Learned potentials relaxed some other structures of this formula and put them higher, and DFT didn't calculate them, so one may still be lower."]}, "run_times": {"this_property": ["r²SCAN relaxation in a fixed cell, 6 runs (5 atoms, 1,152 k-points, spin-polarised): from 8 s to 26 s (both of those: 1 step) on 16 vCPUs, summing to 90 s."]}}